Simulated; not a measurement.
{"subject": "A step of wet etching: the Si–O bond of Si(OH)₃–OAs(OH)₂, attacked in water by water, helped by H₃PO₄, with 3 further water molecules", "context": "The cluster is a free molecule that stands for one site of arsenic-doped oxide, with no lattice to hold it. The etchant is met in hot phosphoric acid. Clusters and etchants are crossed systematically, so this needn't be a workable etch, and one step's rate isn't a film's etch rate.", "cluster_smiles": "O[As](O)[O:2][Si:1](O)(O)O", "etchant_smiles": "[OH2:3].OP(O)(O)=O", "numbered_atoms": "1 is the centre, 2 leaves it, and 3 or an atom like it attacks. Protons on N, O, S and halogens are free to move, so the names are of the starting forms.", "total_charge": 0, "method": {"search": "A learned potential (OrbMol-v2), with a correction for the solvent that we fitted to DFT, searched at random for the complexes, intermediates and saddles, with protons passing directly or by way of the other molecules. It kept only paths on which the named etchant breaks the named bond, though a water may bind the centre too, and which leave the cluster's other bonds whole. So an attack by another of the molecules, on another bond or on a capping group may be faster. Most of that search ran on a quicker network that we taught to copy the potential, which then refined the lowest. All structures are closed shells, so no path by way of radicals, or of the solid's own electrons and holes, was searched.", "structures_and_vibrations": "B3LYP-D4 in PySCF, in a C-PCM continuum of water with SMD's radii (but at least 2 Å for metals), then converged the lowest candidates, followed each saddle downhill to both its ends by relaxations in short steps, and gave the vibrations, by differences of its forces. Its basis is def2-SVP on H to F, and def2-TZVP on heavier atoms without the main groups' f functions, with diffuse functions on N, chalcogens and halogens. Every structure, vibration and energy here is from DFT or beyond. ", "energies": "Final energies are single points by PySCF, in the def2-TZVPD basis with density fitting, in SMD's continuum of water at 25 °C, with SMD18's radii for Br and I and at least 2 Å for each metal. Elements past Kr have def2's scalar-relativistic core potentials, and there is no other relativity, no spin–orbit coupling and no counterpoise correction. The second continuum is C-PCM, with 1.2 times the van der Waals radii (1.32 Å for H, and at least 2.4 Å for metals) and no surface tensions. The values in a vacuum are on the same structures. There most ions with two or more negative charges don't bind their last electrons, which only the basis holds in. CCSD(T) is a composite estimate of its basis limit in a vacuum, with ωB97M-V's solvation energy added: Hartree–Fock in quadruple zeta, MP2's correlation extrapolated from triple and quadruple zeta (both by PySCF), and Psi4's DLPNO-CCSD(T) less its local MP2 in triple zeta, with its normal cut-offs, but for a tight one on pairs and looser ones on triples. The bases are jun-cc-pV(n+d)Z for H, B to F and Al to Cl, cc-pwCVnZ for the d block, and aug-cc-pwCVnZ less its highest diffuse shell for the heavier p block, with core potentials from Cu on. The d block's outer cores and the heavier p block's d shells are correlated, and other cores are frozen. On 14 small reactions of ours, the local approximation was 0.014 eV (0.6% of their mean size) from canonical CCSD(T) on average, and at most 0.04 eV (3%), and bound every complex a little too weakly.", "charges_and_bond_orders": "Charges, Wiberg's bond orders (both in intrinsic atomic orbitals) and frontier levels are ωB97M-V's in SMD. Atoms are numbered by their lines in that point's own structure, and angles are in degrees.", "free_energies": "A free energy adds to each method's energy the zero-point and thermal terms of a rigid rotor and harmonic oscillator, with Grimme's free-rotor entropy for soft modes, at 1 mol/L. Each state is the lowest arrangement that was found for it, with no symmetry number or entropy of conformers, so values are for one bond. Changes of conformer and of hydrogen bonds, the moves of protons away from an intermediate's centre or within the reactants' and products' complexes, and a metal's uptake of water are all taken to be fast.", "barriers_and_rates": "The barrier is the largest rise in free energy along the path, from the separate reactants, their complex, or any intermediate that is reached before that rise's top. B3LYP-D4, with estimated thermal terms, judges which minima off the path are so reached. But where such a minimum seemed deep enough to raise the barrier, and its way in lay within about 30 kJ/mol of that top, ωB97M-V at 25 °C settles it for all methods. Every method's barrier is along the path that is lowest by ωB97M-V, which needn't be its own lowest. Rates are Eyring's, with no tunnelling or recrossing. The continuum is that of pure water at 25 °C at every temperature, which is a rough stand-in for a hot or concentrated bath, and its own entropy is counted in the energy. Bringing molecules together costs a gas's entropy here, so a barrier from the separate reactants probably grows too fast with temperature, by roughly 15 kJ/mol in 100 K, and these rates give no reliable activation energy."}, "known_errors": "These calculations missed their check against measurements, in every method. On 31 measured rates of molecules in water, ωB97M-V's barriers are 13 kJ/mol (17%) off on average, which is over a hundredfold in rate. It orders 49 of 53 clearly different pairs of molecules' rates rightly, but its differences are about as far off as the measured ones are large. Against 19 etch rates of Si, Ge and their compounds, each taken as one site's barrier, it's 27 kJ/mol (30%) off, and orders only 16 of 21 clear pairs rightly, so it doesn't predict selectivities. Its 22 activation energies are 30 kJ/mol (51%) too low on average. No molecule tested an oxidation, fluoride's attack on Si, or any bond of Si or Ge but Si–O, and nothing tested HfO₂, ZrO₂, a low-k film or any III–V compound but AlN. For Si–O bonds, ωB97M-V's barriers are 13 kJ/mol (19%) too high on average for four methylsiloxanes with H₃O⁺ and OH⁻, but 30 (30%) too low against six etch rates of silica. Water's own path also runs in such a bath, so a barrier above water's doesn't mean that this etchant slows the step. In our own tests, three new searches in place of the one, with an earlier and less thorough way of following them up, moved 102 barriers by 4 kJ/mol (6%) on average, 13 of them by over 10, and by at most 26. Converging and vibrating the structures again in a triple-zeta basis on every atom moved 21 smaller cases' barriers by 1.2 kJ/mol (1.4%) on average, and by at most 4. The forces leave out the grid's response. Adding it, on a finer grid, moved 34 structures' free energies by 0.3 kJ/mol on average (0.4% of a typical barrier), and by at most 3.", "separate_reactants": {"about": "The zero of every level is the cluster alone at 1 mol/L, and the etchant together with its waters at 1 mol/L, each in the continuum.", "cluster": {"centre": "Si5", "centre's_charge": 1.93, "centre's_neighbours": [{"atoms": "Si5–O4", "group": "O(As), which leaves", "length_ang": 1.64, "bond_order": 0.74, "charge": -0.97, "hydrogen_bonds_accepted": 0}, {"atoms": "Si5–O6", "group": "OH", "length_ang": 1.634, "bond_order": 0.75, "charge": -0.92, "hydrogen_bonds_accepted": 0, "angle_from_the_leaving_atom": 111}, {"atoms": "Si5–O7", "group": "OH", "length_ang": 1.636, "bond_order": 0.74, "charge": -0.92, "hydrogen_bonds_accepted": 0, "angle_from_the_leaving_atom": 112}, {"atoms": "Si5–O8", "group": "OH", "length_ang": 1.639, "bond_order": 0.75, "charge": -0.94, "hydrogen_bonds_accepted": 0, "angle_from_the_leaving_atom": 108}], "highest_filled_eV": -10.252, "lowest_empty_eV": 0.739}, "etchant_with_its_waters": {"molecules": "H₃PO₄ + 4 H₂O", "highest_filled_eV": -11.133}}, "mechanism": "associative: the centre takes a new group, and the bond breaks afterwards", "lowest_path_found": [{"point": "the reactants' complex", "molecules": "AsSiH₅O₆ + H₂PO₄⁻ + H₃O⁺ + 3 H₂O", "free_energy_at_25_C_kJ_per_mol": {"PBE0-D3(BJ)": 13.9, "r²SCAN-D4": 14.0, "LC-ωPBE-D3(BJ)": 23.7, "ωB97M-V in C-PCM": 37.9}, "energy_without_thermal_terms_by_ωB97M-V_kJ_per_mol": -45.6, "centre": "Si5", "centre's_charge": 1.93, "centre's_neighbours": [{"atoms": "Si5–O4", "group": "O(As), which leaves", "length_ang": 1.628, "bond_order": 0.76, "charge": -0.96, "hydrogen_bonds_accepted": 0}, {"atoms": "Si5–O6", "group": "OH", "length_ang": 1.636, "bond_order": 0.73, "charge": -0.9, "hydrogen_bonds_accepted": 1, "angle_from_the_leaving_atom": 113}, {"atoms": "Si5–O7", "group": "OH", "length_ang": 1.635, "bond_order": 0.75, "charge": -0.91, "hydrogen_bonds_accepted": 0, "angle_from_the_leaving_atom": 110}, {"atoms": "Si5–O8", "group": "OH", "length_ang": 1.637, "bond_order": 0.73, "charge": -0.91, "hydrogen_bonds_accepted": 1, "angle_from_the_leaving_atom": 111}]}, {"point": "saddle 1", "what": "Between the two ends of its descents, Si5–O15 forms.", "unstable_mode_per_cm": "73i", "that_mode_mostly_changes": ["Si5–O15"], "free_energy_at_25_C_kJ_per_mol": {"ωB97M-V": 55.9, "PBE0-D3(BJ)": 55.0, "r²SCAN-D4": 51.1, "LC-ωPBE-D3(BJ)": 55.7, "ωB97M-V in C-PCM": 51.8}, "energy_without_thermal_terms_by_ωB97M-V_kJ_per_mol": -8.6, "note": "By ωB97M-V, with the thermal terms, it lies under a neighbouring minimum, and so is no barrier from that side.", "centre": "Si5", "centre's_charge": 1.88, "centre's_neighbours": [{"atoms": "Si5–O4", "group": "O(As), which leaves", "length_ang": 1.654, "bond_order": 0.71, "charge": -0.96, "hydrogen_bonds_accepted": 0}, {"atoms": "Si5–O6", "group": "OH", "length_ang": 1.687, "bond_order": 0.66, "charge": -0.94, "hydrogen_bonds_accepted": 0, "angle_from_the_leaving_atom": 102}, {"atoms": "Si5–O7", "group": "OH", "length_ang": 1.668, "bond_order": 0.69, "charge": -0.88, "hydrogen_bonds_accepted": 1, "angle_from_the_leaving_atom": 113}, {"atoms": "Si5–O8", "group": "OH", "length_ang": 1.652, "bond_order": 0.73, "charge": -0.91, "hydrogen_bonds_accepted": 0, "angle_from_the_leaving_atom": 119}, {"atoms": "Si5–O15", "group": "OH₂", "length_ang": 2.193, "bond_order": 0.24, "charge": -0.73, "hydrogen_bonds_accepted": 0, "angle_from_the_leaving_atom": 83}], "other_imaginary_modes_counted_as_real_per_cm": ["6i"]}, {"point": "intermediate 1", "what": "an adduct", "molecules": "AsSiH₇O₇ + H₃PO₄ + 3 H₂O", "free_energy_at_25_C_kJ_per_mol": {"ωB97M-V": 57.2, "PBE0-D3(BJ)": 53.9, "r²SCAN-D4": 47.9, "LC-ωPBE-D3(BJ)": 56.1, "ωB97M-V in C-PCM": 49.5}, "energy_without_thermal_terms_by_ωB97M-V_kJ_per_mol": -16.5, "centre": "Si5", "centre's_charge": 1.85, "centre's_neighbours": [{"atoms": "Si5–O4", "group": "O(As), which leaves", "length_ang": 1.753, "bond_order": 0.59, "charge": -0.96, "hydrogen_bonds_accepted": 0}, {"atoms": "Si5–O6", "group": "OH", "length_ang": 1.666, "bond_order": 0.71, "charge": -0.92, "hydrogen_bonds_accepted": 0, "angle_from_the_leaving_atom": 92}, {"atoms": "Si5–O7", "group": "OH", "length_ang": 1.694, "bond_order": 0.64, "charge": -0.87, "hydrogen_bonds_accepted": 1, "angle_from_the_leaving_atom": 95}, {"atoms": "Si5–O8", "group": "OH₂", "length_ang": 1.892, "bond_order": 0.39, "charge": -0.71, "hydrogen_bonds_accepted": 0, "angle_from_the_leaving_atom": 176}, {"atoms": "Si5–O9", "group": "OH", "length_ang": 1.664, "bond_order": 0.72, "charge": -0.93, "hydrogen_bonds_accepted": 0, "angle_from_the_leaving_atom": 97}]}, {"point": "saddle 2", "what": "Between the two ends of its descents, H23 moves from O9 to O4.", "unstable_mode_per_cm": "606i", "that_mode_mostly_changes": ["O4–H23", "O9–H23"], "free_energy_at_25_C_kJ_per_mol": {"ωB97M-V": 73.2, "PBE0-D3(BJ)": 66.8, "r²SCAN-D4": 58.3, "LC-ωPBE-D3(BJ)": 68.0, "ωB97M-V in C-PCM": 76.4}, "energy_without_thermal_terms_by_ωB97M-V_kJ_per_mol": 3.8, "centre": "Si5", "centre's_charge": 1.87, "centre's_neighbours": [{"atoms": "Si5–O4", "group": "O(As), which leaves", "length_ang": 1.78, "bond_order": 0.52, "charge": -0.85, "hydrogen_bonds_accepted": 1}, {"atoms": "Si5–O6", "group": "OH", "length_ang": 1.643, "bond_order": 0.75, "charge": -0.94, "hydrogen_bonds_accepted": 0, "angle_from_the_leaving_atom": 95}, {"atoms": "Si5–O7", "group": "OH", "length_ang": 1.665, "bond_order": 0.69, "charge": -0.89, "hydrogen_bonds_accepted": 1, "angle_from_the_leaving_atom": 91}, {"atoms": "Si5–O8", "group": "OH", "length_ang": 1.658, "bond_order": 0.73, "charge": -0.91, "hydrogen_bonds_accepted": 0, "angle_from_the_leaving_atom": 96}, {"atoms": "Si5–O17", "group": "OH₂", "length_ang": 1.971, "bond_order": 0.35, "charge": -0.71, "hydrogen_bonds_accepted": 0, "angle_from_the_leaving_atom": 177}], "other_changing_bonds": [{"atoms": "O4–H23", "length_ang": 1.229, "bond_order": 0.4}, {"atoms": "O9–H23", "length_ang": 1.19, "bond_order": 0.43}]}, {"point": "intermediate 2", "what": "an adduct", "molecules": "AsSiH₈O₇⁺ + H₂PO₄⁻ + 3 H₂O", "free_energy_at_25_C_kJ_per_mol": {"ωB97M-V": 71.2, "PBE0-D3(BJ)": 68.1, "r²SCAN-D4": 62.0, "LC-ωPBE-D3(BJ)": 69.5, "ωB97M-V in C-PCM": 82.2}, "energy_without_thermal_terms_by_ωB97M-V_kJ_per_mol": -4.1, "centre": "Si5", "centre's_charge": 1.88, "centre's_neighbours": [{"atoms": "Si5–O4", "group": "OH(As), which leaves", "length_ang": 1.911, "bond_order": 0.41, "charge": -0.78, "hydrogen_bonds_accepted": 0}, {"atoms": "Si5–O6", "group": "OH", "length_ang": 1.637, "bond_order": 0.74, "charge": -0.94, "hydrogen_bonds_accepted": 0, "angle_from_the_leaving_atom": 91}, {"atoms": "Si5–O7", "group": "OH", "length_ang": 1.645, "bond_order": 0.75, "charge": -0.93, "hydrogen_bonds_accepted": 0, "angle_from_the_leaving_atom": 92}, {"atoms": "Si5–O8", "group": "OH", "length_ang": 1.655, "bond_order": 0.74, "charge": -0.91, "hydrogen_bonds_accepted": 0, "angle_from_the_leaving_atom": 91}, {"atoms": "Si5–O17", "group": "OH₂", "length_ang": 1.873, "bond_order": 0.41, "charge": -0.7, "hydrogen_bonds_accepted": 0, "angle_from_the_leaving_atom": 177}]}, {"point": "saddle 3", "what": "Between the two ends of its descents, Si5–O4 breaks, H28 moves from O15 to O16 and H33 moves from O17 to O15.", "unstable_mode_per_cm": "151i", "that_mode_mostly_changes": ["O4–Si5", "O15–H33"], "free_energy_at_25_C_kJ_per_mol": {"ωB97M-V": 73.6, "PBE0-D3(BJ)": 68.4, "r²SCAN-D4": 62.3, "LC-ωPBE-D3(BJ)": 71.5, "ωB97M-V in C-PCM": 79.7}, "energy_without_thermal_terms_by_ωB97M-V_kJ_per_mol": 0.8, "centre": "Si5", "centre's_charge": 1.9, "centre's_neighbours": [{"atoms": "Si5–O4", "group": "OH(As), which leaves", "length_ang": 2.209, "bond_order": 0.25, "charge": -0.79, "hydrogen_bonds_accepted": 0}, {"atoms": "Si5–O6", "group": "OH", "length_ang": 1.622, "bond_order": 0.77, "charge": -0.94, "hydrogen_bonds_accepted": 0, "angle_from_the_leaving_atom": 86}, {"atoms": "Si5–O7", "group": "OH", "length_ang": 1.63, "bond_order": 0.78, "charge": -0.93, "hydrogen_bonds_accepted": 0, "angle_from_the_leaving_atom": 88}, {"atoms": "Si5–O8", "group": "OH", "length_ang": 1.64, "bond_order": 0.76, "charge": -0.91, "hydrogen_bonds_accepted": 0, "angle_from_the_leaving_atom": 85}, {"atoms": "Si5–O17", "group": "OH₂", "length_ang": 1.79, "bond_order": 0.47, "charge": -0.72, "hydrogen_bonds_accepted": 0, "angle_from_the_leaving_atom": 176}], "other_changing_bonds": [{"atoms": "O15–H33", "length_ang": 1.394, "bond_order": 0.27}, {"atoms": "O17–H33", "length_ang": 1.077, "bond_order": 0.56}]}, {"point": "the products' complex", "molecules": "SiH₄O₄ + H₂PO₄⁻ + AsH₃O₃ + H₃O⁺ + 2 H₂O", "free_energy_at_25_C_kJ_per_mol": {"ωB97M-V": 26.2, "PBE0-D3(BJ)": 14.2, "r²SCAN-D4": 11.2, "LC-ωPBE-D3(BJ)": 22.1, "ωB97M-V in C-PCM": 38.6}, "energy_without_thermal_terms_by_ωB97M-V_kJ_per_mol": -49.5, "centre": "Si5", "centre's_charge": 1.94, "centre's_neighbours": [{"atoms": "Si5–O4", "group": "OH(As), which leaves", "length_ang": 3.434, "bond_order": 0, "charge": -0.8, "hydrogen_bonds_accepted": 1}, {"atoms": "Si5–O6", "group": "OH", "length_ang": 1.634, "bond_order": 0.75, "charge": -0.94, "hydrogen_bonds_accepted": 0}, {"atoms": "Si5–O7", "group": "OH", "length_ang": 1.632, "bond_order": 0.76, "charge": -0.94, "hydrogen_bonds_accepted": 0}, {"atoms": "Si5–O8", "group": "OH", "length_ang": 1.643, "bond_order": 0.72, "charge": -0.91, "hydrogen_bonds_accepted": 1}, {"atoms": "Si5–O9", "group": "OH", "length_ang": 1.635, "bond_order": 0.75, "charge": -0.92, "hydrogen_bonds_accepted": 0}]}], "barrier": {"at_25_C_kJ_per_mol": {"ωB97M-V": 73.6, "PBE0-D3(BJ)": 68.4, "r²SCAN-D4": 62.3, "LC-ωPBE-D3(BJ)": 71.5, "ωB97M-V in C-PCM": 82.2}, "range_over_the_methods_kJ_per_mol": 19.9, "that_range_as_percent_of_ωB97M-V's_barrier": 27, "by_ωB97M-V_it_runs": "from the separate reactants to saddle 3", "its_parts_by_ωB97M-V_kJ_per_mol": {"energy_in_a_vacuum": -65.8, "the_continuum": 66.6, "zero_point_energy": 10.1, "thermal_enthalpy": -5.4, "minus_T_times_entropy": 68.2}, "the_same_rise_by_the_structures'_B3LYP-D4_kJ_per_mol": 62.6}, "rates": [{"celsius": 25, "barrier_by_ωB97M-V_kJ_per_mol": 73.6, "log10_of_the_rate_per_second_with_1_mol_per_L_of_etchant": {"ωB97M-V": -0.1, "PBE0-D3(BJ)": 0.8, "r²SCAN-D4": 1.9, "LC-ωPBE-D3(BJ)": 0.3, "ωB97M-V in C-PCM": -1.6}, "log10_of_the_dilute_rate_constant_from_the_separate_reactants_by_ωB97M-V_L_per_mol_s": -0.1}, {"celsius": 80, "barrier_by_ωB97M-V_kJ_per_mol": 86.4, "log10_of_the_rate_per_second_with_1_mol_per_L_of_etchant": {"ωB97M-V": 0.1, "PBE0-D3(BJ)": 0.9, "r²SCAN-D4": 1.8, "LC-ωPBE-D3(BJ)": 0.4, "ωB97M-V in C-PCM": -1.1}}, {"celsius": 160, "barrier_by_ωB97M-V_kJ_per_mol": 105.0, "log10_of_the_rate_per_second_with_1_mol_per_L_of_etchant": {"ωB97M-V": 0.3, "PBE0-D3(BJ)": 0.9, "r²SCAN-D4": 1.7, "LC-ωPBE-D3(BJ)": 0.6, "ωB97M-V in C-PCM": -0.5}}], "another_path": {"mechanism": "associative: the centre takes a new group, and the bond breaks afterwards", "points": ["the reactants' complex", {"point": "saddle 4", "what": "Between the two ends of its descents, Si5–O17 forms, H23 moves from O9 to O4 and H25 moves from O10 to O9.", "unstable_mode_per_cm": "166i", "that_mode_mostly_changes": ["Si5–O17"], "free_energy_at_25_C_kJ_per_mol": {"ωB97M-V": 78.4, "PBE0-D3(BJ)": 76.4, "r²SCAN-D4": 70.9, "LC-ωPBE-D3(BJ)": 79.1, "ωB97M-V in C-PCM": 85.4}, "energy_without_thermal_terms_by_ωB97M-V_kJ_per_mol": 7.7, "centre": "Si5", "centre's_charge": 1.89, "centre's_neighbours": [{"atoms": "Si5–O4", "group": "OH(As), which leaves", "length_ang": 1.745, "bond_order": 0.54, "charge": -0.8, "hydrogen_bonds_accepted": 0}, {"atoms": "Si5–O6", "group": "OH", "length_ang": 1.623, "bond_order": 0.78, "charge": -0.93, "hydrogen_bonds_accepted": 0, "angle_from_the_leaving_atom": 100}, {"atoms": "Si5–O7", "group": "OH", "length_ang": 1.649, "bond_order": 0.72, "charge": -0.89, "hydrogen_bonds_accepted": 1, "angle_from_the_leaving_atom": 93}, {"atoms": "Si5–O8", "group": "OH", "length_ang": 1.638, "bond_order": 0.76, "charge": -0.91, "hydrogen_bonds_accepted": 0, "angle_from_the_leaving_atom": 96}, {"atoms": "Si5–O17", "group": "OH₂", "length_ang": 2.276, "bond_order": 0.22, "charge": -0.74, "hydrogen_bonds_accepted": 0, "angle_from_the_leaving_atom": 178}], "other_changing_bonds": [{"atoms": "O4–H23", "length_ang": 1.054, "bond_order": 0.6}, {"atoms": "O9–H23", "length_ang": 1.457, "bond_order": 0.23}]}, "intermediate 2", "saddle 3", "the products' complex"], "barrier_at_25_C_kJ_per_mol": {"ωB97M-V": 78.4, "PBE0-D3(BJ)": 76.4, "r²SCAN-D4": 70.9, "LC-ωPBE-D3(BJ)": 79.1, "ωB97M-V in C-PCM": 85.4}}, "net_reaction": {"about": "That bond's reaction with the neutral reagent, between separate molecules in the continuum with no explicit water, each at 1 mol/L but for water, which is pure. Against eight measured equilibria, ωB97M-V's net reactions are 28 kJ/mol (109%) too favourable for the four in which HF replaces a borate's OH, and 6 (47%) off on average for the rest.", "smiles": "O + O[As](O)O[Si](O)(O)O >> O[As](O)O + O[Si](O)(O)O", "free_energy_at_25_C_kJ_per_mol": {"ωB97M-V": -7.1, "PBE0-D3(BJ)": -7.9, "r²SCAN-D4": -9.6, "LC-ωPBE-D3(BJ)": -6.8, "CCSD(T)": -7.4, "ωB97M-V in C-PCM": -6.6}, "energy_without_thermal_terms_by_ωB97M-V_kJ_per_mol": 17.4}, "other_saddles_or_held_points": {"about": "These are the structures' own B3LYP-D4 energies, with no thermal terms, above the reactants' complex. None is on the paths above.", "list": [{"between": ["the products' complex", "an adduct"], "is_a_saddle": true, "energy_kJ_per_mol": 78.3, "changing_bonds_ang": ["O–Si 1.90", "O–H 1.23", "O–H 1.18"]}, {"between": ["intermediate 1", "an adduct"], "is_a_saddle": true, "energy_kJ_per_mol": 82.0, "changing_bonds_ang": ["O–H 1.52", "O–H 1.28", "O–H 1.04", "O–H 1.15"]}, {"between": ["an adduct", "an adduct"], "is_a_saddle": true, "energy_kJ_per_mol": 83.6, "changing_bonds_ang": ["O–H 1.21", "O–H 1.20"]}, {"between": ["the products' complex", "intermediate 1"], "is_a_saddle": true, "energy_kJ_per_mol": 87.6, "changing_bonds_ang": ["O–Si 1.90", "O–H 1.07", "O–H 1.24", "O–H 1.41", "O–H 1.56", "O–H 1.19", "O–H 1.03"]}]}, "starts_in_the_search": 9232, "series": ["Si(OH)₃ bound to a glass's dopant through O, in which what changes is the group that leaves", "Si(OH)₃–OAs(OH)₂ with each etchant"], "structures_ang": {"the separate cluster": ["O 0.049 -1.047 -2.097", "As 0.842 -1.771 -0.640", "O -0.822 -2.113 0.030", "O 1.119 -0.210 0.265", "Si 0.146 1.075 0.567", "O 0.611 1.853 1.927", "O 0.305 2.257 -0.554", "O -1.400 0.542 0.675", "H 0.718 -0.869 -2.780", "H -0.749 -2.707 0.797", "H 0.531 1.386 2.773", "H 0.147 2.025 -1.481", "H -1.497 -0.423 0.518"], "the reactants' complex": ["O -0.466 -1.631 -1.336", "As 0.731 -2.620 -0.418", "O -0.516 -2.912 0.890", "O 1.603 -1.270 0.420", "Si 1.987 0.312 0.396", "O 1.429 1.075 -0.940", "O 3.611 0.489 0.441", "O 1.343 1.089 1.685", "O -1.216 -1.061 2.577", "O -3.301 2.211 0.147", "P -2.056 1.404 0.068", "O -1.299 1.130 1.364", "O -1.037 2.148 -0.929", "O -2.406 0.012 -0.622", "O -1.203 1.687 -3.719", "O 0.935 -0.541 3.905", "O 0.742 -0.119 -3.215", "H -0.034 -1.195 -2.119", "H -0.300 -3.732 1.368", "H 1.347 0.606 -1.814", "H 4.127 -0.041 1.067", "H 0.356 1.218 1.619", "H -0.404 -0.913 3.181", "H -0.951 -1.777 1.910", "H -1.634 -0.600 -0.807", "H -1.323 -0.168 2.044", "H -0.102 1.800 -0.900", "H -1.298 1.921 -2.771", "H -2.050 1.284 -3.963", "H 1.253 0.128 3.257", "H 0.799 -0.059 4.736", "H 0.050 0.511 -3.550", "H 1.282 -0.387 -3.974"], "saddle 1": ["O 0.757 -1.738 -1.277", "As 2.286 -0.732 -1.521", "O 2.966 -0.964 0.123", "O 1.366 0.791 -1.225", "Si 1.917 2.320 -0.920", "O 3.583 2.080 -0.806", "O 1.645 2.809 0.652", "O 1.963 3.409 -2.161", "O -3.782 -2.954 1.474", "O -3.216 -0.474 1.170", "P -1.788 -0.082 0.686", "O -1.582 -0.864 -0.672", "O -0.784 -0.702 1.722", "O -1.670 1.394 0.543", "O -0.208 2.825 -1.114", "O 1.525 0.422 2.053", "O -2.758 -3.456 -0.987", "H 0.683 -2.402 -1.983", "H 2.426 -0.556 0.845", "H 3.893 1.489 -0.105", "H -2.333 -2.574 -0.975", "H 2.860 3.581 -2.485", "H -3.260 -3.369 2.179", "H -0.792 2.235 -0.557", "H -3.420 -1.471 1.321", "H -0.628 -1.138 -0.905", "H 0.104 -0.225 1.850", "H 0.787 3.214 0.845", "H -0.523 2.736 -2.026", "H 1.840 0.452 2.970", "H 1.581 1.344 1.705", "H -2.023 -4.085 -1.045", "H -3.417 -3.314 0.624"], "intermediate 1": ["O 2.491 2.635 -1.014", "As 0.993 3.422 -1.771", "O 0.525 1.899 -2.723", "O -0.066 3.087 -0.412", "Si -0.428 1.698 0.595", "O -1.598 2.536 1.435", "O -0.900 0.712 -0.699", "O -0.894 0.276 1.753", "O 1.120 1.464 1.158", "O -0.310 -1.748 -1.038", "P 0.732 -2.332 -0.027", "O 0.391 -2.047 1.399", "O 2.152 -1.862 -0.442", "O 0.693 -3.900 -0.234", "O 2.495 0.075 -1.989", "O -2.060 -3.118 2.211", "O -3.310 -0.723 1.863", "H 3.260 3.217 -1.131", "H 0.300 2.144 -3.637", "H -1.724 3.434 1.096", "H -0.639 1.095 -1.565", "H -1.859 -0.017 1.763", "H 1.787 1.944 0.631", "H 1.010 -4.218 -1.098", "H -0.572 -0.764 -0.883", "H -0.357 -0.559 1.670", "H 2.253 -1.036 -1.087", "H 1.681 0.382 -2.441", "H 2.745 0.896 -1.506", "H -2.010 -3.411 3.134", "H -1.154 -2.804 1.990", "H -3.764 -0.727 1.006", "H -2.980 -1.650 1.991"], "saddle 2": ["O -1.511 0.884 -1.901", "As -2.658 1.242 -0.505", "O -3.570 -0.278 -0.613", "O -1.457 0.735 0.826", "Si 0.124 1.450 1.224", "O 0.898 0.015 1.420", "O 0.166 2.249 -0.236", "O -0.390 2.229 2.595", "O -2.065 -1.318 1.946", "O -1.984 -2.501 -0.319", "P -0.683 -2.452 -1.089", "O -0.867 -1.598 -2.415", "O -0.460 -3.929 -1.663", "O 0.528 -1.989 -0.323", "O 3.645 1.258 0.098", "O 2.330 -0.376 -1.634", "O 1.840 2.338 1.612", "H -0.701 1.407 -1.712", "H -3.004 -1.095 -0.589", "H 0.631 -0.735 0.831", "H 0.865 2.902 -0.379", "H -1.323 2.081 2.808", "H -1.764 -0.283 1.443", "H -1.368 -1.591 2.566", "H -2.011 -1.939 1.141", "H -1.106 -0.634 -2.234", "H 0.407 -4.071 -2.080", "H 3.170 0.669 -0.548", "H 4.129 1.901 -0.444", "H 1.796 0.150 -2.248", "H 1.680 -0.965 -1.178", "H 2.598 1.942 1.058", "H 2.115 2.302 2.543"], "intermediate 2": ["O -1.877 1.081 -1.666", "As -2.968 1.073 -0.169", "O -3.605 -0.567 -0.279", "O -1.437 0.654 0.849", "Si 0.243 1.506 1.175", "O 0.935 0.067 1.533", "O 0.311 2.102 -0.357", "O -0.415 2.420 2.387", "O -1.809 -1.542 2.146", "O -1.759 -2.470 -0.394", "P -0.466 -2.239 -1.140", "O -0.702 -1.216 -2.337", "O -0.025 -3.562 -1.928", "O 0.726 -1.847 -0.310", "O 3.801 1.381 0.212", "O 2.766 -0.457 -1.465", "O 1.872 2.338 1.576", "H -2.281 1.599 -2.384", "H -2.909 -1.283 -0.390", "H 0.767 -0.680 0.900", "H -0.386 1.800 -0.977", "H -1.368 2.305 2.514", "H -1.585 -0.180 1.429", "H -1.026 -1.780 2.665", "H -1.748 -2.074 1.313", "H -1.157 -0.363 -2.087", "H -0.733 -3.969 -2.454", "H 3.428 0.685 -0.398", "H 4.439 0.918 0.776", "H 2.383 -0.013 -2.236", "H 2.015 -0.966 -1.066", "H 1.894 3.307 1.522", "H 2.675 1.971 1.041"], "saddle 3": ["O -1.958 1.079 -1.609", "As -3.104 1.011 -0.141", "O -3.680 -0.660 -0.312", "O -1.648 0.699 0.933", "Si 0.360 1.590 1.171", "O 0.861 0.095 1.551", "O 0.271 2.032 -0.395", "O -0.356 2.502 2.331", "O -1.841 -1.635 2.174", "O -1.717 -2.481 -0.400", "P -0.444 -2.185 -1.153", "O -0.732 -1.163 -2.338", "O 0.059 -3.478 -1.954", "O 0.736 -1.746 -0.327", "O 3.851 1.305 0.278", "O 2.839 -0.448 -1.446", "O 1.953 2.348 1.468", "H -2.354 1.597 -2.332", "H -2.948 -1.338 -0.393", "H 0.734 -0.627 0.873", "H -0.499 1.725 -0.927", "H -1.309 2.357 2.426", "H -1.731 -0.153 1.467", "H -1.031 -1.825 2.670", "H -1.735 -2.106 1.310", "H -1.213 -0.327 -2.069", "H -0.632 -3.923 -2.474", "H 3.483 0.629 -0.368", "H 4.412 0.808 0.895", "H 2.494 0.018 -2.224", "H 2.058 -0.928 -1.067", "H 2.021 3.317 1.418", "H 2.797 1.908 0.963"], "the products' complex": ["O 0.442 -1.260 -2.769", "As 2.228 -1.408 -2.221", "O 2.024 -2.863 -1.188", "O 2.049 -0.161 -0.925", "Si -0.358 2.203 -1.564", "O 1.265 2.320 -1.716", "O -0.996 1.053 -2.531", "O -0.751 1.907 0.004", "O -0.902 3.678 -2.013", "O -1.358 -2.185 -1.090", "P -1.145 -1.686 0.394", "O 0.344 -1.667 0.705", "O -1.889 -2.804 1.259", "O -1.879 -0.404 0.682", "O 1.368 2.034 1.737", "O -1.584 0.166 3.351", "O 0.897 -0.238 2.779", "H 0.342 -1.624 -3.666", "H 1.400 -2.671 -0.446", "H 1.723 1.482 -1.460", "H -0.480 0.218 -2.644", "H -1.191 1.041 0.238", "H 0.612 2.059 1.097", "H -1.830 3.905 -1.858", "H -0.668 -1.860 -1.747", "H 1.412 -0.477 -0.239", "H -1.495 -3.691 1.200", "H 1.180 0.674 2.377", "H 2.167 2.049 1.186", "H -1.779 1.095 3.554", "H -1.850 0.037 2.407", "H 0.751 -0.854 1.973", "H -0.051 -0.069 3.134"], "saddle 4": ["O -1.459 1.049 -1.970", "As -2.785 1.308 -0.747", "O -3.610 -0.226 -0.970", "O -1.655 0.756 0.746", "Si -0.096 1.328 1.282", "O 0.676 -0.086 1.479", "O 0.147 2.235 -0.073", "O -0.627 2.058 2.649", "O -2.443 -1.390 1.778", "O -2.056 -2.381 -0.657", "P -0.688 -2.330 -1.290", "O -0.719 -1.406 -2.584", "O -0.433 -3.780 -1.916", "O 0.462 -1.938 -0.397", "O 3.762 1.076 0.358", "O 2.411 -0.358 -1.525", "O 1.918 2.152 1.948", "H -0.689 1.586 -1.675", "H -3.023 -1.039 -0.923", "H 0.525 -0.794 0.793", "H 0.960 2.755 -0.140", "H 0.050 2.404 3.248", "H -2.007 -0.114 1.226", "H -1.817 -1.709 2.447", "H -2.276 -1.937 0.963", "H -0.982 -0.459 -2.376", "H 0.477 -3.933 -2.223", "H 3.276 0.529 -0.314", "H 4.353 0.456 0.812", "H 1.705 -0.935 -1.144", "H 1.941 0.250 -2.116", "H 2.052 3.113 1.923", "H 2.648 1.756 1.389"]}, "run_times": ["search by a learned potential (OrbMol-v2) plus a model of solvation (33 atoms): 1,367 s on 32 vCPUs (AMD EPYC).", "convergence of saddles, with the descents to their ends, by B3LYP-D4 in C-PCM water, in PySCF, 9 runs (33 atoms): 913 to 2,722 s each on 16 vCPUs (AMD EPYC, Intel Xeon).", "relaxation of the lowest candidates by B3LYP-D4 in C-PCM water, in PySCF, 7 runs (33 atoms): 81 to 1,140 s each on 16 vCPUs (AMD EPYC, Intel Xeon).", "vibrations by B3LYP-D4 in C-PCM water, in PySCF, 8 runs (33 atoms): 1,362 to 1,838 s each on 32 vCPUs (AMD EPYC, Intel Xeon).", "def2-TZVPD single points in PySCF, in four functionals in SMD water, and in ωB97M-V also in C-PCM and a vacuum, 12 runs (33 atoms): 1,267 to 1,825 s each on 8 vCPUs (AMD EPYC, Intel Xeon).", "search by a learned potential (OrbMol-v2) plus a model of solvation, 3 runs (13 to 20 atoms): 99 to 636 s each on 16 vCPUs (AMD EPYC, Intel Xeon).", "relaxation of the lowest candidates by B3LYP-D4 in C-PCM water, in PySCF, 4 runs (3 to 13 atoms): 17 to 350 s each on 4 vCPUs (AMD EPYC).", "vibrations by B3LYP-D4 in C-PCM water, in PySCF, 3 runs (13 to 20 atoms): 223 to 352 s each on 16 vCPUs (AMD EPYC, Intel Xeon).", "relaxation of the lowest candidates by B3LYP-D4 in C-PCM water, in PySCF, 2 runs (20 atoms): 146 to 182 s each on 8 vCPUs (AMD EPYC).", "def2-TZVPD single points in PySCF, in four functionals in SMD water, and in ωB97M-V also in C-PCM and a vacuum, 6 runs (3 to 20 atoms): 18 to 464 s each on 4 vCPUs (AMD EPYC, Intel Xeon).", "search by a learned potential (OrbMol-v2) plus a model of solvation, 3 runs (3 to 9 atoms): 10 to 208 s each on 4 vCPUs (AMD EPYC).", "vibrations by B3LYP-D4 in C-PCM water, in PySCF, 3 runs (3 to 9 atoms): 7 to 62 s each on 4 vCPUs (AMD EPYC)."]}